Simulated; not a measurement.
{"material": "amorphous SiO₂/largely crystalline HfO₂ with an oxide layer of 75% Li and 25% Na", "family": "dipole layers between amorphous silica and largely crystalline hafnia", "design": {"dopant": "Li", "codopant": "Na", "share": 25}, "added_cations_1e14_per_cm2": {"Li": 5.44, "Na": 1.81}, "method": "Learned potentials made this structure. NEP89 quenched the two films, and PET-MAD relaxed them, and then, with every mass set to 25 u, melted the middle of the stack at 5000 K, held it at 3200 K for 4.5 ps, cooled it to 1400 K in 9 ps and then to 100 K, and relaxed it. r²SCAN at 500 eV (PAW, Γ point, dipole correction) then relaxed it for up to 12 steps, towards 0.12 eV/Å. Atoms tagged 0 stayed where the potentials put them, and those tagged 2 moved as one body. The undoped stacks' and crystalline oxides' values were calculated beforehand in the DFT code, with the same PAW files. A threshold shift is the vacuum step of a blank, which is the same stack with a layer of HfO₂, less this stack's.", "check_against_measurements": "This method missed its check: for six elements, differences between mean shifts were 0.32 V off, where 0.25 was allowed and predicting no change gives 0.44. That supports a large change's direction, and not its size. The other quantities are unchecked. No measured shift was compared for Li. No measured shift was compared for Na.", "limits": "There is no silicon channel, gate metal or fixed charge, and the layer was put at the interface by hand. The potentials have no explicit long-range electrostatics. PET-MAD's energies favour large dipoles more than r²SCAN's do, so it probably exaggerates differences between layers. The slab's free faces can set its gap. The melt's height is fixed by an assumed volume for each oxide, which the added thickness mostly repeats.", "note": "This is one small glass. Its step scatters from glass to glass by 0.6 to 1.2 V, depending on the layer, so only the mean of many is a prediction. A state's shares are as the DFT code divides it among the atoms, and another division would give other shares.", "zero_of_the_shifts": "The blank only adds HfO₂ to HfO₂, which should shift nothing, yet its vacuum step lies 0.26 ± 0.05 V from that of the stack with no layer, for an unknown cause. So the zero of these shifts is unsure by about that much, and those from the blank were mostly more negative than the measured ones.", "threshold_shift_of_all_cells_V": {"mean": -1.028, "standard_error": 0.078, "cells": 127, "mean_from_the_stack_with_no_layer": -0.762}, "r2SCAN": {"vacuum_step_hafnia_less_silica_eV": -1.004, "slab_gap_eV": 4.3, "highest_filled_state_shares": {"O": 0.92, "Si": 0.01, "Hf": 0.05, "Li": 0.01, "Na": 0.01}, "lowest_empty_state_shares": {"O": 0.4, "Si": 0.0, "Hf": 0.6, "Li": 0.0, "Na": 0.0}, "threshold_shift_V": -0.347, "largest_force_left_eV_per_angstrom": 0.058, "dopants": {"Li": {"effective_coordination_number": 2.74, "oxygen_bond_angstrom": 1.927, "share_of_its_oxygens_on_Si": 0.27, "share_of_its_oxygens_on_Hf": 0.87}, "Na": {"effective_coordination_number": 3.72, "oxygen_bond_angstrom": 2.341, "share_of_its_oxygens_on_Si": 0.78, "share_of_its_oxygens_on_Hf": 0.44}}, "Si_O_Si_bridges": 43, "oxygens_on_one_Si": 10, "O_O_bonds": 0}, "structure_from_the_learned_potentials": {"cell_angstrom": [10.5, 10.5, 28.0], "elements": "O O O O Si O O Si O Si O Si O O O O O Si Si O O Si Si Si O Si O O O Si O O O Si Si O O O Si O Si O O Si O Si O O Si O O O O O Si O O O O O O Si O Si Si O O O Si O O Si O O Hf O O O O O Hf O Hf Hf O O O Hf Hf O Hf Hf O O Hf Hf O O O O O O O O O Hf O O Hf Hf O O O O O O O Hf O O O Hf Hf Hf O Hf Hf O O O Hf O O O Hf O O O Hf O Hf O Hf O Li Na O Li O Li Li Na Li O Li O", "tags": "111010101100111010101010011111110101000001110000000000011001110011110001112212122212112122222111111122121221212212112121112111222212211221112122111111111111", "positions_angstrom": [[3.538, 4.947, 11.858], [7.719, 8.385, 9.803], [10.265, 1.77, 12.347], [5.884, 2.443, 5.762], [0.683, 2.283, 13.591], [0.564, 1.267, 5.677], [8.668, 1.926, 10.092], [8.22, 1.629, 8.562], [8.97, 6.136, 9.641], [3.83, 3.897, 10.573], [4.979, 0.571, 7.528], [3.121, 4.092, 7.945], [6.602, 9.778, 11.692], [0.25, 8.144, 10.246], [10.403, 5.98, 11.886], [8.508, 2.124, 5.523], [8.064, 7.763, 12.263], [9.2, 8.319, 6.139], [1.461, 7.774, 9.188], [8.0, 7.351, 5.533], [5.496, 0.914, 10.095], [5.835, 0.018, 8.781], [7.971, 9.043, 11.26], [1.862, 1.843, 9.039], [3.276, 1.653, 5.893], [4.344, 7.815, 9.322], [6.776, 1.805, 12.349], [3.462, 4.858, 9.315], [7.984, 6.452, 14.447], [6.979, 7.229, 13.424], [9.192, 10.142, 11.234], [1.146, 6.158, 9.388], [7.012, 6.582, 7.81], [4.305, 6.435, 12.042], [3.934, 6.487, 6.432], [2.86, 8.356, 9.797], [9.583, 1.3, 7.759], [5.411, 6.386, 5.738], [4.66, 1.943, 6.712], [0.157, 7.94, 5.49], [6.974, 6.236, 6.209], [0.268, 1.53, 14.939], [2.958, 2.484, 10.213], [9.834, 1.128, 10.939], [1.915, 0.639, 7.948], [9.534, 1.0, 6.156], [1.792, 3.168, 8.077], [2.84, 7.321, 5.573], [8.152, 7.243, 8.771], [7.395, 0.229, 8.374], [2.162, 9.77, 5.687], [4.149, 7.168, 7.874], [7.429, 4.682, 5.891], [3.195, 5.057, 6.657], [1.643, 8.293, 6.07], [4.438, 0.615, 12.547], [4.859, 6.927, 10.558], [9.048, 9.944, 5.888], [7.467, 2.858, 7.804], [5.82, 6.102, 12.791], [5.405, 3.64, 10.816], [5.851, 0.697, 11.671], [4.41, 3.12, 7.801], [1.981, 0.748, 6.302], [3.866, 1.669, 13.709], [0.7, 1.24, 10.032], [5.34, 9.035, 9.065], [2.3, 1.977, 13.319], [7.337, 3.072, 6.196], [9.196, 7.953, 7.742], [1.437, 8.235, 7.667], [10.367, 6.503, 10.393], [0.297, 6.572, 14.977], [0.39, 8.752, 18.759], [2.183, 0.476, 22.082], [0.431, 6.875, 22.506], [4.704, 3.063, 13.708], [2.187, 9.723, 20.498], [5.491, 2.927, 16.89], [5.684, 9.73, 20.494], [9.182, 0.478, 22.08], [5.684, 7.204, 20.695], [8.978, 9.817, 18.304], [5.683, 0.48, 22.078], [6.036, 5.906, 17.175], [8.119, 4.26, 13.069], [5.683, 1.954, 20.688], [9.696, 5.4, 13.626], [7.435, 8.317, 20.978], [7.434, 4.435, 22.451], [5.683, 5.73, 22.083], [0.435, 3.063, 20.98], [3.935, 4.434, 22.455], [0.714, 5.796, 18.064], [6.304, 3.697, 12.6], [0.381, 2.134, 16.819], [5.507, 8.663, 16.678], [3.551, 6.239, 15.435], [2.153, 8.169, 16.848], [0.49, 3.297, 18.834], [0.434, 4.433, 22.451], [9.184, 7.198, 20.685], [2.235, 3.318, 16.698], [7.437, 6.877, 22.505], [7.398, 8.495, 18.922], [7.434, 3.067, 20.977], [2.184, 7.196, 20.692], [9.229, 8.802, 16.604], [3.932, 8.315, 20.982], [9.35, 4.585, 18.317], [7.434, 9.685, 22.453], [0.432, 9.682, 22.449], [7.477, 3.654, 18.784], [2.184, 1.946, 20.69], [1.886, 0.757, 17.292], [3.942, 8.416, 18.854], [3.932, 6.876, 22.51], [5.564, 4.32, 18.291], [9.185, 1.949, 20.69], [8.85, 6.238, 17.353], [3.832, 3.138, 18.857], [2.195, 4.498, 18.391], [3.933, 3.066, 20.98], [4.221, 7.063, 16.972], [4.14, 0.4, 18.24], [2.276, 9.572, 18.3], [2.183, 5.726, 22.083], [5.683, 4.482, 20.496], [3.933, 1.626, 22.506], [3.935, 9.684, 22.455], [3.757, 1.891, 17.003], [7.433, 1.627, 22.503], [9.181, 9.726, 20.495], [3.82, 5.646, 18.377], [5.739, 9.701, 18.363], [9.185, 4.476, 20.494], [0.434, 1.624, 22.509], [6.314, 8.456, 14.143], [0.117, 7.331, 16.8], [3.362, 7.458, 12.777], [9.183, 5.729, 22.077], [7.223, 0.369, 17.851], [0.435, 8.312, 20.977], [2.186, 4.475, 20.499], [7.312, 7.069, 17.845], [2.812, 4.465, 14.329], [0.523, 3.883, 13.791], [7.569, 8.598, 15.565], [9.348, 3.515, 16.682], [2.338, 7.165, 14.409], [5.094, 9.503, 14.953], [2.832, 9.425, 11.859], [7.55, 5.579, 16.023], [9.741, 1.035, 17.917], [7.636, 2.155, 17.427], [3.999, 0.952, 15.157]]}, "structure_after_r2SCAN": {"cell_angstrom": [10.5, 10.5, 28.0], "elements": "O O O O Si O O Si O Si O Si O O O O O Si Si O O Si Si Si O Si O O O Si O O O Si Si O O O Si O Si O O Si O Si O O Si O O O O O Si O O O O O O Si O Si Si O O O Si O O Si O O Hf O O O O O Hf O Hf Hf O O O Hf Hf O Hf Hf O O Hf Hf O O O O O O O O O Hf O O Hf Hf O O O O O O O Hf O O O Hf Hf Hf O Hf Hf O O O Hf O O O Hf O O O Hf O Hf O Hf O Li Na O Li O Li Li Na Li O Li O", "tags": "111010101100111010101010011111110101000001110000000000011001110011110001112212122212112122222111111122121221212212112121112111222212211221112122111111111111", "positions_angstrom": [[3.553, 4.88, 11.856], [7.681, 8.358, 9.792], [10.226, 1.637, 12.326], [5.884, 2.443, 5.762], [0.637, 2.058, 13.591], [0.564, 1.267, 5.677], [8.66, 1.907, 10.092], [8.22, 1.629, 8.562], [8.956, 6.105, 9.61], [3.843, 3.852, 10.557], [4.979, 0.571, 7.528], [3.121, 4.092, 7.945], [6.586, 9.684, 11.688], [0.26, 8.042, 10.268], [10.423, 5.766, 11.802], [8.508, 2.124, 5.523], [8.097, 7.676, 12.224], [9.2, 8.319, 6.139], [1.456, 7.719, 9.174], [8.0, 7.351, 5.533], [5.5, 0.887, 10.101], [5.835, 0.018, 8.781], [7.963, 8.978, 11.254], [1.862, 1.843, 9.039], [3.276, 1.653, 5.893], [4.342, 7.802, 9.33], [6.728, 1.698, 12.358], [3.471, 4.84, 9.32], [7.985, 6.267, 14.371], [7.013, 7.101, 13.37], [9.179, 10.071, 11.166], [1.135, 6.098, 9.301], [7.012, 6.582, 7.81], [4.32, 6.372, 12.041], [3.934, 6.487, 6.432], [2.843, 8.303, 9.806], [9.583, 1.3, 7.759], [5.411, 6.386, 5.738], [4.66, 1.943, 6.712], [0.157, 7.94, 5.49], [6.974, 6.236, 6.209], [0.235, 1.181, 14.862], [2.957, 2.454, 10.204], [9.818, 1.061, 10.897], [1.915, 0.639, 7.948], [9.534, 1.0, 6.156], [1.792, 3.168, 8.077], [2.84, 7.321, 5.573], [8.152, 7.243, 8.771], [7.395, 0.229, 8.374], [2.162, 9.77, 5.687], [4.149, 7.168, 7.874], [7.429, 4.682, 5.891], [3.195, 5.057, 6.657], [1.643, 8.293, 6.07], [4.385, 0.46, 12.478], [4.855, 6.9, 10.558], [9.048, 9.944, 5.888], [7.467, 2.858, 7.804], [5.836, 5.999, 12.741], [5.412, 3.577, 10.788], [5.821, 0.59, 11.666], [4.41, 3.12, 7.801], [1.981, 0.748, 6.302], [3.817, 1.464, 13.674], [0.689, 1.226, 10.01], [5.317, 9.037, 9.061], [2.255, 1.803, 13.291], [7.337, 3.072, 6.196], [9.196, 7.953, 7.742], [1.437, 8.235, 7.667], [10.374, 6.397, 10.349], [0.266, 6.265, 14.91], [0.268, 8.227, 18.694], [2.042, -0.039, 22.017], [0.29, 6.359, 22.441], [4.645, 2.864, 13.691], [2.046, 9.207, 20.433], [5.364, 2.465, 16.83], [5.543, 9.215, 20.429], [9.041, -0.038, 22.015], [5.543, 6.688, 20.63], [8.85, 9.318, 18.272], [5.542, -0.036, 22.014], [5.936, 5.44, 17.102], [8.067, 4.071, 13.058], [5.542, 1.438, 20.624], [9.673, 5.187, 13.539], [7.294, 7.801, 20.913], [7.293, 3.919, 22.386], [5.542, 5.214, 22.018], [0.294, 2.547, 20.915], [3.794, 3.918, 22.39], [0.587, 5.296, 17.991], [6.236, 3.576, 12.6], [0.279, 1.647, 16.79], [5.369, 8.227, 16.586], [3.531, 5.896, 15.272], [2.05, 7.701, 16.789], [0.356, 2.791, 18.762], [0.293, 3.917, 22.386], [9.043, 6.683, 20.62], [2.11, 2.849, 16.65], [7.296, 6.361, 22.44], [7.252, 7.98, 18.854], [7.293, 2.551, 20.912], [2.043, 6.68, 20.627], [9.091, 8.311, 16.581], [3.791, 7.799, 20.917], [9.207, 4.072, 18.237], [7.293, 9.169, 22.388], [0.291, 9.167, 22.384], [7.34, 3.163, 18.72], [2.043, 1.43, 20.625], [1.786, 0.261, 17.209], [3.822, 7.921, 18.789], [3.79, 6.36, 22.445], [5.444, 3.851, 18.215], [9.044, 1.433, 20.626], [8.747, 5.714, 17.232], [3.703, 2.647, 18.797], [2.06, 4.013, 18.344], [3.792, 2.55, 20.915], [4.126, 6.606, 16.884], [4.019, -0.09, 18.178], [2.164, 9.085, 18.24], [2.042, 5.21, 22.018], [5.542, 3.966, 20.431], [3.792, 1.11, 22.441], [3.794, 9.168, 22.39], [3.627, 1.432, 16.975], [7.292, 1.112, 22.439], [9.04, 9.211, 20.43], [3.68, 5.148, 18.24], [5.616, 9.211, 18.302], [9.044, 3.96, 20.429], [0.292, 1.108, 22.444], [6.339, 8.319, 14.088], [0.006, 6.872, 16.778], [3.378, 7.389, 12.791], [9.042, 5.213, 22.012], [7.108, -0.129, 17.783], [0.294, 7.796, 20.912], [2.045, 3.959, 20.434], [7.239, 6.595, 17.727], [2.723, 4.181, 14.219], [0.447, 3.647, 13.83], [7.438, 8.386, 15.589], [9.197, 2.959, 16.644], [2.295, 6.93, 14.382], [4.952, 9.146, 14.88], [2.69, 9.311, 11.902], [7.438, 5.22, 15.862], [9.667, 0.493, 17.86], [7.512, 1.678, 17.317], [3.914, 0.645, 15.067]]}, "run_times": ["melt and quench of 2 cells with the learned potential PET-MAD, 64 runs (156 atoms): 2,222 to 4,991 s each on 4 vCPUs (AMD EPYC, Intel Xeon).", "r²SCAN relaxation, 127 runs (156 atoms): 95 to 758 s each on 16 vCPUs (AMD EPYC, Intel Xeon).", "HSE06 single point, 4 runs (156 atoms): 324 to 595 s each on 16 vCPUs (AMD EPYC, Intel Xeon)."]}